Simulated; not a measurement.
{"formula": "CsPuSnSe3", "space_group": "P2_1/m", "property": "relaxed structure and formation energy", "method": {"name": "r²SCAN+rVV10", "program": "dft", "known_error": "On compounds of Pa to Cm in our tests, with or without rVV10, it missed over 50 measured formation enthalpies by 0.07 to 0.08 eV per atom and 147 volumes by 2.2% on average."}, "notes": ["A learned potential took the relaxation's first steps, and DFT finished it. No distortion of lower symmetry was looked for, except any that an order of spins or orbitals brings, so the crystal may be unstable against one.", "The values with spin–orbit coupling rest on a further run, with no atom moved and the spins started along c. All the others leave it out. With Pa to Cm we haven't tested the coupling's effect on the formation energy against measurement, and it can differ much between functionals and between programs.", "The hull is built from a list of measured and predicted phases of these elements, in the same method. Most of those were relaxed by a learned potential and then loosely by DFT, which in a few left the potential's cell as it was.", "In our tests the cohesive energies of Th to Cm missed by up to 1 eV per atom.", "The density takes Pu's mass number as 244.", "A label such as Se1 counts that element's sites, in the structure's order.", "The formation energy is relative to bcc Cs, distorted δ-Pu (not its usual form, antiferromagnetic in r²SCAN+rVV10, unlike the real metal), grey Sn and trigonal Se.", "Our list of phases has no other structure of this formula, so none was compared.", "A partly filled 5f shell has several states in r²SCAN, and a calculation can end in one that is up to 0.1 eV per atom above the lowest, with another gap and another ranking of the magnetic orders.", "The moments on plutonium are the spins alone, without the orbital moment, which opposes the spin and is usually as large or larger. The real moments on plutonium, and their order, may be quite different, or they may vanish. With five 5f electrons plutonium's real moment is about 1 μB at most, and with six it is zero, so a larger spin here doesn't mean a larger real moment.", "Plutonium has no stable isotope, so this crystal is radioactive.", "Its two gaps alone don't show whether spin–orbit coupling has inverted the bands.", "r²SCAN+rVV10 can choose the wrong magnetic order, or give one to a crystal that really has none."], "caution": "Some of these results are doubtful; see the notes after them.", "structure": {"cell": {"a": 9.158, "b": 4.259, "c": 11.56, "beta": 109.69}, "sites": [["Cs", "2e", 0.2281, 0.25, 0.2674], ["Pu", "2e", 0.6381, 0.25, 0.1535], ["Sn", "2e", 0.1377, 0.25, 0.5603], ["Se", "2e", 0.1228, 0.25, 0.7839], ["Se", "2e", 0.5906, 0.25, 0.8944], ["Se", "2e", 0.6594, 0.25, 0.4151]], "relaxed_in": "r²SCAN+rVV10", "before_relaxation": {"source": "a calculated one from the Alexandria database", "space_group": "P2_1/m", "cell": {"a": 9.311, "b": 4.27, "c": 11.656, "beta": 109.26}, "sites": [["Cs", "2e", 0.229, 0.25, 0.2639], ["Pu", "2e", 0.6407, 0.25, 0.1502], ["Sn", "2e", 0.1399, 0.25, 0.5678], ["Se", "2e", 0.1254, 0.25, 0.7932], ["Se", "2e", 0.5799, 0.25, 0.8932], ["Se", "2e", 0.6585, 0.25, 0.4082]]}}, "values": {"formation_energy_eV_per_atom": -1.362, "energy_above_hull_meV_per_atom": 19, "cohesive_energy_eV_per_atom": 4.04, "band_gap_eV": 0.54, "gap_is_direct": true, "least_direct_gap_eV": 0.54, "density_g_per_cm3": 5.73, "volume_Å3_per_atom": 35.38, "magnetic_order": "ferromagnetic", "kind_of_order_is_decided_in_this_method": false, "net_moment_μB_per_formula_unit": 5.0, "formation_energy_with_spin_orbit_eV_per_atom": -1.344, "band_gap_with_spin_orbit_eV": 0.44, "dimensions_of_bonding": 3, "is_polar": false, "nearest_neighbours_Å": {"Sn–Se": 2.63, "Pu–Se": 2.88, "Cs–Se": 3.59}, "neighbours": {"Cs": "7 Se at 3.59 to 4.06 Å and 1 Sn at 3.75 Å", "Pu": "6 Se (1 at 2.88, 2 at 2.91 and 3 at 2.96 Å) [PuSe₆ octahedron, angles 87 to 95°]", "Sn": "3 Se (1 at 2.63 and 2 at 2.78 Å) and 2 Sn at 3.24 Å [SnSe₃, with angles of 99 and 100°]", "Se1": "1 Sn at 2.63 Å, 2 Pu at 2.96 Å and 2 Cs at 3.73 Å", "Se2": "3 Pu (1 at 2.88 and 2 at 2.91 Å) and 2 Cs at 3.59 Å", "Se3": "2 Sn at 2.78 Å, 1 Pu at 2.96 Å and 3 Cs (1 at 3.74 and 2 at 4.06 Å)"}, "shortest_distances_of_other_pairs_Å": {"Pu–Sn": 3.89}, "lowest_mixture_of_other_formulas": [{"formula": "CsPuSe2", "space_group": "P6_3/mmc", "share_of_atoms": 0.667, "formation_energy_eV_per_atom": -1.832, "structure_is_from": "Alexandria"}, {"formula": "SnSe", "space_group": "Pnma", "share_of_atoms": 0.333, "formation_energy_eV_per_atom": -0.478, "structure_is_from": "the Materials Project"}], "energy_above_that_mixture_meV_per_atom": 19}, "notes_on_the_results": {"notes": ["Through its 6 Se, Pu shares edges with 4 Pu and 2 Sn. Through its 3 Se, Sn shares edges with 2 Pu, and corners with 2 Sn (Sn–Se–Sn 100°). That count leaves out Cs.", "The magnetic order is undecided, since the lowest states are too close to rank with confidence.", "The band gap is direct, at Γ. Both edges of the gap belong to the majority spin. r²SCAN puts the filled 5f levels of plutonium too high and the empty ones too low, so the real gap may be much wider than r²SCAN's."]}, "run_times": {"relaxation_and_ground_state": ["The learned potential PET-OMat, first guess at the structure, which DFT may not use (12 atoms): 10 s on 4 vCPUs (AMD EPYC).", "r²SCAN+rVV10 single point, 4 runs (12 atoms, spin-polarised): from 3.7 min (32 k-points, light settings) to 13 min (30 k-points) on 4 vCPUs (Intel Xeon), summing to 25 min.", "r²SCAN+rVV10 single point, 12 runs (spin-polarised): from 66 s (12 atoms, 36 k-points, light settings) to 10 min (48 atoms, 12 k-points, light settings) on 16 vCPUs (Intel Xeon), summing to 31 min.", "r²SCAN+rVV10 relaxation, 8 runs (spin-polarised): from 4.8 min (12 atoms, 128 k-points, 2 steps) to 38 min (48 atoms, 32 k-points, 2 steps) on 16 vCPUs, summing to 2.2 h.", "r²SCAN+rVV10 single point with band energies, 3 runs (12 atoms, spin-polarised): from 1.8 min (30 k-points, bands at 17 k-points) to 3.8 min (128 k-points, bands at 10 k-points) on 16 vCPUs (Intel Xeon), summing to 9.1 min.", "r²SCAN+rVV10+SOC single point with band energies, 2 runs (12 atoms, 30 k-points): 5.1 min (bands at 17 k-points) and 35 min (with a search for the band edges over many further k-points) on 16 vCPUs (Intel Xeon).", "Together these used 58 vCPU-hours."]}}